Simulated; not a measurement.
{"formula": "VAsO2", "space_group": "C2/m", "property": "Bader charges", "method": {"name": "r²SCAN+U (U = 1 eV on V), with Bader's analysis of the density", "program": "our DFT code", "known_error": "In our tests on over 100 crystals, our DFT code's and VASP's mean charges of an element differed by 0.01 e in the median, and by about 0.3 e at most, in perchlorates, where our DFT code's match a calculation with all the electrons."}, "notes": ["A Bader charge is not an oxidation state: in a salt it's usually smaller, and in an alloy it also counts how the atoms share the space.", "Our own script averages the atoms' charges, and gives any maximum of the density on a bond between two like atoms of a non-metal or metalloid to those atoms.", "Electrons between the atoms, as in an electride, count as an atom's unless the density has a maximum there.", "The remaining notes are on the crystal's structure and ground state.", "r²SCAN+U can choose the wrong magnetic order, or give one to a crystal that really has none.", "With a U, an order of the d orbitals can distort a crystal far more than it really does."], "caution": "The crystal's structure or ground state is in some doubt; see the notes after the results.", "structure": {"cell": {"a": 5.253, "b": 2.967, "c": 6.52, "beta": 104.53}, "sites": [["V", "2a", 0, 0, 0], ["As", "2d", 0, 0.5, 0.5], ["O", "4i", 0.3916, 0, 0.166]], "relaxed_in": "r²SCAN+U (U = 1 eV on V)", "starting_structure": "a calculated one from the Alexandria database"}, "values": {"mean_charges_e": {"V": 1.92, "As": 0.63, "O": -1.27}, "mean_basin_volumes_Å3": {"V": 7.9, "As": 18.0, "O": 11.7}}, "ground_state": {"method": "r²SCAN+U", "program": "our DFT code", "energy_above_hull_meV_per_atom": 218, "magnetic_order": "antiferromagnetic"}, "notes_on_the_results": {"notes": ["The remaining notes are on the crystal's structure and ground state.", "The crystal's relaxation began in space group R-3m with 4 atoms in the primitive cell, and didn't keep that symmetry.", "The crystal comes out as a metal with its U, which suits insulators: a U favours moments, and an order of charges or orbitals that would open a gap can be missed."]}, "run_times": {"this_property": ["Our DFT code, r²SCAN+U single point with Bader charges (16 atoms, 1,568 k-points, spin-polarised): 99 s on 16 vCPUs (AMD EPYC)."]}}